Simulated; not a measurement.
{"formula": "Mg6Sn2Ge", "space_group": "Immm", "property": "spin–orbit splittings at the band edges", "method": {"name": "r²SCAN with spin–orbit coupling", "program": "dft", "known_error": "In our tests on 11 semiconductors with no atom heavier than tellurium, r²SCAN's split-off energies were typically 5% under the measured ones (in Carrier and Wei, arXiv:cond-mat/0403409), while its gaps are usually too narrow, and its spin splittings have had only one test against measurement (Sakano et al., arXiv:1205.3005)."}, "notes": ["The bands, and so the gap, were made self-consistent with spin–orbit coupling, with no atom moved.", "The crystal has an inversion, which with time reversal keeps every level twofold, so no band's spins are split.", "Coordinates of k are in the reciprocal axes of the conventional cell.", "The remaining notes are on the crystal's structure and ground state.", "With spin–orbit coupling a gap in r²SCAN is usually too narrow, so it needn't be nearer the real one than the gap without."], "caution": "Some of these results are doubtful; see the notes after them.", "structure": {"cell": {"a": 4.691, "b": 6.639, "c": 14.049}, "sites": [["Mg", "4g", 0, 0.2618, 0], ["Mg", "8l", 0, 0.2435, 0.3393], ["Sn", "4i", 0, 0, 0.1662], ["Ge", "2c", 0.5, 0.5, 0]], "relaxed_in": "r²SCAN", "starting_structure": "a calculated one from the Alexandria database"}, "values": {"r²SCAN_gap_without_the_coupling_eV": 0.32, "r²SCAN_gap_with_the_coupling_eV": 0.21, "valence_top_at": "Γ", "conduction_bottom_at": "zone-boundary point k = (0, 0, 1)", "valence_split_off_energy_eV": 0.39, "valence_spin_splitting_meV": 0, "valence_spin_splitting_coefficient_α_eV_Å": 0, "conduction_spin_splitting_meV": 0, "conduction_spin_splitting_coefficient_α_eV_Å": 0}, "ground_state": {"method": "r²SCAN", "program": "dft", "energy_above_hull_meV_per_atom": 9, "magnetic_order": "none"}, "notes_on_the_results": {"notes": ["In so narrow a gap the coupling may have inverted the bands, which this calculation doesn't check.", "Without the coupling, the valence edge at Γ has three levels within 63 meV. With it, the second pair of levels there lies 48 meV lower than the first, and the third 418 meV lower. That fits one threefold level which the crystal field has split, with a split-off energy of 392 meV, though the levels' orbitals weren't examined.", "Without the coupling, the conduction edge isn't a threefold level that lies clear of the other bands, so it gets no split-off energy.", "The remaining notes are on the crystal's structure and ground state.", "In r²SCAN, a gap as narrow as this crystal's is often half the real one, or less."]}, "run_times": {"this_property": ["r²SCAN+SOC single point with band energies (9 atoms, 64 k-points, with a search for the band edges over many further k-points): 10 s on 16 vCPUs (AMD EPYC)."]}}